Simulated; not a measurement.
{"formula": "BaCa14La", "space_group": "P4/mmm", "property": "orbital make-up of the electronic states", "method": {"name": "r²SCAN, with Löwdin's projections of the states", "program": "our DFT code", "known_error": "In our tests on 61 crystals, our DFT code and VASP agreed within 0.05 eV on a centre and 1 point on a share nine times in ten, but another choice of orbitals often changes a share by 10 to 60% of itself, and typically moves a centre by 0.1 eV, or by 0.3 for an early metal's d and 0.7 for a metal's p."}, "notes": ["Our DFT code projects the states on free atoms' orbitals, made orthogonal by Löwdin's method, and our own script averages over energy, so counts and shares are approximate.", "The remaining notes are on the crystal's structure and ground state.", "r²SCAN can give a metal moments that are too large, or that the real one lacks, and can choose the wrong order."], "values": {"filled_shells": null, "shares_at_the_fermi_level_percent": null}, "structure": {"cell": {"a": 8.249, "c": 10.424}, "sites": [["Ba", "1a", 0, 0, 0], ["Ca", "1b", 0, 0, 0.5], ["Ca", "1d", 0.5, 0.5, 0.5], ["Ca", "2e", 0, 0.5, 0.5], ["Ca", "2f", 0, 0.5, 0], ["Ca", "8r", 0.2564, 0.2564, 0.2521], ["La", "1c", 0.5, 0.5, 0]], "relaxed_in": "r²SCAN", "starting_structure": "a calculated one from the Alexandria database"}, "ground_state": {"method": "r²SCAN", "program": "our DFT code", "energy_above_hull_meV_per_atom": 26, "magnetic_order": "antiferromagnetic"}, "notes_on_the_results": {"notes": ["A run for this analysis departs from the ground state's: a moment differs by 0.83 μB. So one of the two isn't converged, or they are in different states. For that reason its figures, which follow, don't count as the crystal's values. Filled states per atom, of the shells that this analysis covers, with their centre, and in brackets their mean energies around the 10% and the 90% mark: Ba 5p, 6.0 electrons at −14.40 eV (−14.42 to −14.38); La 5d, 2.9 electrons at −0.62 eV (−1.54 to −0.08); La 4f, 0.048 electrons at −0.28 eV (−1.02 to −0.03), which are too few for those energies to count. Energies are from the Fermi level, and states are counted down to −12 eV, or −17 for Ba 5p and La 5d. A shell may have gaps between its marks, and a little weight in a distant band can pull either one far out. The d shell of La is wide enough to take in part of its neighbours' states, so its count can be too high. The f shell of La is empty in the free atom, so what is counted in it is mixed in from other states, and depends much on the projection.", "A run for this analysis departs from the ground state's: a moment differs by 0.83 μB. So one of the two isn't converged, or they are in different states. For that reason its figures, which follow, don't count as the crystal's values. States at the Fermi level, per eV and per atom of each element: Ba 5d 1.110, Ca 3d 0.559, La 5d 2.028 and La 4f 0.084. So the states there are 7% Ba 5d, 50% Ca 3d, 13% La 5d, 1% La 4f and 29% in other orbitals. The d shells of Ba, Ca and La are wide enough to take in part of their neighbours' states, so their shares can be too high. All the states, of both spins, per eV and atom: 0.975 at the Fermi level. Below it they average 1.225 over 0.3 eV and 0.854 over 1.5 eV, and above it 1.498 and 2.023. Averaged over about 0.1 eV, the curve that gives those means has 1.507 at its own Fermi level, so the figures at the Fermi level depend much on how the states are smeared and sampled. Within 1.5 eV of the Fermi level, and averaged over about 0.1 eV, that density is highest (4.08) at +1.35 eV. It is lowest (0.58) at −1.30 eV."]}, "run_times": {"this_property": ["Our DFT code, r²SCAN single point with density of states, 8 runs (32 atoms, 256-point k-mesh for the density of states, spin-polarised): from 6.2 min (75 k-points) to 13 min (147 k-points) on 16 vCPUs (AMD EPYC), summing to 69 min.", "Of these, the runs added for the analysis of the shells (methods run: r²SCAN) used 9.1 vCPU-hours.", "Of these, the runs added for the analysis of the Fermi level (methods run: r²SCAN) used 9.2 vCPU-hours.", "A calculation may also rest on runs that weren't added for it."]}}